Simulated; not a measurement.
{"formula": "ScGa7N8", "space_group": "Cm", "property": "core-level binding energy in X-ray photoemission", "of": {"line": "Sc 2p3/2"}, "method": {"name": "HSE06 without the valence electrons' spin–orbit coupling, with a core electron taken out of one atom in a supercell of 64 atoms, and the valence electrons relaxed (ΔSCF)", "program": "dft", "known_error": "In our tests without moments, this calculation in HSE06 missed 25 measured lines of B to Ti by 0.45 eV on average, mostly on the low side."}, "notes": ["The hole leaves the supercell charged. The DFT code adds 0.41 eV for its periodic images, with the electrons' permittivity of 5.6 to 5.7 that it gives in r²SCAN.", "Counted from the valence band's top, an energy tells as much of that top as of the atom's charge, and a spectrum that is counted from the Fermi level would lie higher.", "The energies are the calculation's own, with no measured line to set their scale. In the supercell, the DFT code's search for a lower state of the electrons was off. Satellites, vibrations and surfaces are left out.", "The remaining notes are on the crystal's structure and ground state.", "The gap in r²SCAN is typically 20 to 30% too narrow, by our tests."], "structure": {"cell": {"a": 10.434, "b": 6.445, "c": 7.64, "beta": 133}, "sites": [["Sc", "2a", 0, 0, 0], ["Ga", "2a", 0.0884, 0, 0.6671], ["Ga", "2a", 0.504, 0, 0.0043], ["Ga", "2a", 0.5812, 0, 0.6645], ["Ga", "4b", 0.2518, 0.2526, 0.5012], ["Ga", "4b", 0.338, 0.248, 0.1709], ["N", "2a", 0.1984, 0, 0.9997], ["N", "2a", 0.2771, 0, 0.6679], ["N", "2a", 0.6937, 0, 0.0023], ["N", "2a", 0.7623, 0, 0.6538], ["N", "4b", 0.027, 0.2599, 0.1763], ["N", "4b", 0.4406, 0.2518, 0.5021]], "relaxed_in": "r²SCAN", "starting_structure": "an ordered model of a disordered alloy, made by putting other elements into a structure from the Materials Project or the Crystallography Open Database and relaxing it with the learned potential PET-OMat"}, "values": {"binding_energy_from_the_valence_band_top_eV": 397.03, "counted_from": "the valence band's top"}, "ground_state": {"method": "r²SCAN", "program": "dft", "energy_above_hull_meV_per_atom": 71, "magnetic_order": "none"}, "notes_on_the_results": {"notes": ["The same calculation in plain r²SCAN gives 399.89 eV. Part of that difference is the core's own, and alike in all of the element's crystals."]}, "run_times": {"this_property": ["HSE06 single point (16 atoms, 32 k-points): 23 s on 16 vCPUs (AMD EPYC).", "r²SCAN DFPT permittivity and Born charges with their ground state (16 atoms, 100 k-points, further k-points of its own for the field's response): 40 s on 16 vCPUs (AMD EPYC).", "pydefect, image-charge correction: 2 s on 4 vCPUs (Intel Xeon).", "HSE06 ΔSCF core-level binding energy from a ground state and a spin-polarised core-hole run (64 atoms, 8 k-points): 27 min on 16 vCPUs (AMD EPYC).", "r²SCAN single point (16 atoms, 32 k-points): 8 s on 4 vCPUs (AMD EPYC).", "r²SCAN ΔSCF core-level binding energy from a ground state and a spin-polarised core-hole run (64 atoms, 8 k-points): 76 s on 16 vCPUs (AMD EPYC).", "Together these used 7.9 vCPU-hours."]}}